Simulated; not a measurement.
{"material": "amorphous Ga₀.₈Hf₀.₂O₁.₆ on monolayer WSe₂", "family": "amorphous insulators on monolayer channels", "design": {"channel": "WSe2", "host": "Ga", "guest": "Hf", "share": 0.2, "nitrogen": 0}, "what": "one cell of amorphous Ga₀.₈Hf₀.₂O₁.₆", "formula": "Ga36Hf9O72", "method": "Quenched from the melt with the learned potential PET-MAD, which also gave the vibrations, and relaxed with its cell in r²SCAN (our DFT code). The gap with vibrations is from one snapshot, so its difference from the gap at rest is noisy. A gap is at Γ. It passes over one filled level for every 20 anions, and up to as many empty ones that are spread over fewer than ten atoms. The optical permittivity is from r²SCAN in VASP.", "check_against_measurements": {"summary": "This method failed its check, against 20 barriers for holes by photoemission on MoS₂ and WS₂ of one or more layers. A change of insulator was 1.31 eV off (root mean square), where 0.5 was allowed and predicting no change gives 1.28. The values were 1.0 eV off, and the worst, one each of TiO₂ and ZnO, 2.5 eV. Three changes of channel on silica were 0.95 eV off, against 0.57. Six conduction edges by internal photoemission were from 0.4 eV too low to 1.4 eV too high. These figures are from before hydrogen was tethered to the anions in the melt. The channel's gap, which the barrier for electrons subtracts, is unchecked, as are the density, the permittivity and the bonds.", "properties": {}}, "caveats": ["By our own rule, a cell is partly crystallised if its cations' strongest Bragg peak is over half a perfect crystal's. Glassy ones have 0.15 to 0.4 of it, and some lie between.", "The hybrid's gaps of these glasses can miss those of real films by about 2 eV either way. Silica's is 9.9 eV against a measured 8.9 (Afanas'ev and Stesmans, 2000)."], "quench_ps": 14.7, "partly_crystallised": false, "density_g_cm3": 6.16, "optical_permittivity_zz": 3.647, "gap_ev": {"r2scan": 3.143, "hse06": 4.254, "dielectric_dependent_pbe0": 5.233, "dielectric_dependent_pbe0_with_vibrations": 5.027}, "cations": {"Ga": {"anions_around": 4.583, "median_bond_angstrom": 1.89}, "Hf": {"anions_around": 6.556, "median_bond_angstrom": 2.121}}, "largest_force_left_ev_angstrom": 0.025, "structure_from_learned_potential": {"lattice_angstrom": [[11.245, 0.0, 0.0], [0.0, 11.245, 0.0], [0.0, 0.0, 11.245]], "sites_fractional": [["O", 0.422, 0.2311, 0.4451], ["Ga", 0.2751, 0.2033, 0.7244], ["O", 0.6435, 0.6835, 0.6881], ["O", 0.6336, 0.9437, 0.0782], ["Ga", 0.4567, 0.647, 0.2033], ["O", 0.4865, 0.7884, 0.4581], ["Ga", 0.6968, 0.5521, 0.0627], ["O", 0.1016, 0.4657, 0.9798], ["O", 0.9601, 0.1074, 0.1989], ["Ga", 0.249, 0.2565, 0.2381], ["O", 0.3467, 0.9208, 0.3422], ["O", 0.227, 0.0309, 0.5414], ["O", 0.9091, 0.5943, 0.9813], ["O", 0.9394, 0.069, 0.4852], ["O", 0.5321, 0.8268, 0.8339], ["O", 0.2172, 0.6314, 0.8423], ["O", 0.348, 0.7494, 0.9778], ["O", 0.091, 0.9147, 0.2433], ["Ga", 0.5327, 0.1099, 0.7994], ["Ga", 0.7754, 0.5873, 0.6338], ["O", 0.0205, 0.748, 0.8596], ["O", 0.7066, 0.7102, 0.0261], ["O", 0.2573, 0.9353, 0.8403], ["O", 0.1162, 0.6007, 0.6369], ["O", 0.8657, 0.2972, 0.8767], ["Ga", 0.7819, 0.3438, 0.2247], ["Hf", 0.9869, 0.5091, 0.1152], ["O", 0.1072, 0.967, 0.0007], ["Ga", 0.3254, 0.5788, 0.9729], ["Ga", 0.5977, 0.3337, 0.6376], ["O", 0.7297, 0.0736, 0.3838], ["Ga", 0.288, 0.9598, 0.6857], ["O", 0.3595, 0.3764, 0.2616], ["Ga", 0.2386, 0.9777, 0.2286], ["Ga", 0.7308, 0.8266, 0.1418], ["O", 0.6426, 0.015, 0.7079], ["O", 0.3957, 0.0887, 0.692], ["Ga", 0.9826, 0.9755, 0.1061], ["O", 0.1004, 0.271, 0.4939], ["Hf", 0.0359, 0.5588, 0.8336], ["O", 0.5118, 0.0289, 0.4621], ["O", 0.6992, 0.6233, 0.4704], ["O", 0.8713, 0.1125, 0.7169], ["Ga", 0.0746, 0.7511, 0.2566], ["O", 0.8706, 0.2869, 0.3548], ["Ga", 0.3529, 0.08, 0.4435], ["O", 0.7535, 0.219, 0.1191], ["Ga", 0.1956, 0.3153, 0.9714], ["O", 0.2861, 0.1984, 0.8819], ["Ga", 0.4978, 0.3865, 0.9184], ["Ga", 0.8803, 0.1185, 0.3347], ["O", 0.1365, 0.3734, 0.2697], ["O", 0.4936, 0.8016, 0.1821], ["O", 0.4156, 0.6319, 0.6588], ["O", 0.1098, 0.7268, 0.0932], ["Ga", 0.9119, 0.2161, 0.0318], ["Ga", 0.9949, 0.2341, 0.7884], ["O", 0.3302, 0.4139, 0.9565], ["O", 0.4716, 0.0518, 0.9453], ["O", 0.0616, 0.2164, 0.9398], ["O", 0.955, 0.744, 0.3786], ["O", 0.2703, 0.8134, 0.6086], ["Ga", 0.5125, 0.6703, 0.7914], ["Hf", 0.2415, 0.5284, 0.3023], ["O", 0.2819, 0.3446, 0.6502], ["O", 0.5111, 0.4378, 0.5439], ["O", 0.5152, 0.2891, 0.0581], ["Hf", 0.7646, 0.0639, 0.5732], ["O", 0.426, 0.59, 0.3566], ["O", 0.3145, 0.5875, 0.1442], ["Ga", 0.1287, 0.4152, 0.5922], ["Ga", 0.5086, 0.3765, 0.199], ["Ga", 0.3182, 0.7981, 0.4477], ["O", 0.7092, 0.8278, 0.3065], ["O", 0.9437, 0.3428, 0.1308], ["O", 0.5368, 0.086, 0.2403], ["O", 0.5558, 0.5286, 0.1498], ["O", 0.6562, 0.2108, 0.5503], ["O", 0.7196, 0.4323, 0.674], ["Ga", 0.2396, 0.0691, 0.9732], ["Ga", 0.7998, 0.04, 0.8515], ["Ga", 0.7986, 0.7666, 0.4471], ["Hf", 0.548, 0.9219, 0.3248], ["O", 0.8859, 0.0583, 0.9869], ["O", 0.7929, 0.869, 0.8372], ["O", 0.8853, 0.6954, 0.5825], ["Hf", 0.4682, 0.8823, 0.0045], ["O", 0.4788, 0.5596, 0.8995], ["O", 0.6726, 0.134, 0.8991], ["O", 0.2031, 0.7045, 0.3785], ["O", 0.0023, 0.4786, 0.4843], ["O", 0.2442, 0.118, 0.3188], ["O", 0.7425, 0.8832, 0.5583], ["O", 0.8009, 0.505, 0.1818], ["Ga", 0.083, 0.1173, 0.546], ["Ga", 0.8699, 0.758, 0.9423], ["Ga", 0.6733, 0.8497, 0.7213], ["Ga", 0.0153, 0.6415, 0.4988], ["O", 0.8886, 0.8374, 0.0952], ["O", 0.6687, 0.4449, 0.9415], ["O", 0.2283, 0.2019, 0.0915], ["O", 0.0529, 0.3925, 0.7398], ["O", 0.068, 0.5778, 0.2584], ["O", 0.8659, 0.5568, 0.7728], ["O", 0.3192, 0.9657, 0.087], ["Ga", 0.2582, 0.6648, 0.6839], ["Ga", 0.3674, 0.3673, 0.5101], ["O", 0.6255, 0.3215, 0.3007], ["O", 0.2496, 0.4733, 0.474], ["Ga", 0.7822, 0.4229, 0.8284], ["Hf", 0.5272, 0.6193, 0.5044], ["Ga", 0.0158, 0.3536, 0.379], ["Ga", 0.5856, 0.1798, 0.3914], ["Hf", 0.6081, 0.1302, 0.0688], ["Hf", 0.1688, 0.8039, 0.9498], ["O", 0.5228, 0.2869, 0.7794], ["O", 0.1147, 0.147, 0.7049]]}, "structure_after_r2scan": {"lattice_angstrom": [[11.226, -0.129, 0.083], [-0.129, 11.343, 0.008], [0.083, 0.008, 11.156]], "sites_fractional": [["O", 0.4225, 0.2294, 0.4487], ["Ga", 0.2703, 0.195, 0.7189], ["O", 0.6442, 0.6842, 0.6891], ["O", 0.6315, 0.9483, 0.0918], ["Ga", 0.4568, 0.6445, 0.2033], ["O", 0.493, 0.7876, 0.4514], ["Ga", 0.6997, 0.5563, 0.0617], ["O", 0.1003, 0.4737, 0.9783], ["O", 0.9632, 0.1103, 0.195], ["Ga", 0.2491, 0.2537, 0.2399], ["O", 0.348, 0.925, 0.3448], ["O", 0.2247, 0.0369, 0.5488], ["O", 0.9028, 0.5996, 0.98], ["O", 0.9349, 0.0678, 0.4809], ["O", 0.5359, 0.8243, 0.8389], ["O", 0.2192, 0.634, 0.8414], ["O", 0.3479, 0.746, 0.9836], ["O", 0.0895, 0.9126, 0.2423], ["Ga", 0.5313, 0.1077, 0.8001], ["Ga", 0.7731, 0.5875, 0.6342], ["O", 0.0239, 0.7508, 0.8581], ["O", 0.7035, 0.7146, 0.0265], ["O", 0.2664, 0.9265, 0.8385], ["O", 0.1134, 0.606, 0.6381], ["O", 0.8598, 0.2957, 0.8759], ["Ga", 0.7821, 0.3472, 0.2248], ["Hf", 0.9858, 0.5178, 0.1125], ["O", 0.1174, 0.9687, 0.9992], ["Ga", 0.3221, 0.5756, 0.9718], ["Ga", 0.5949, 0.3333, 0.635], ["O", 0.7245, 0.0706, 0.3774], ["Ga", 0.2931, 0.9557, 0.6825], ["O", 0.3604, 0.3744, 0.2676], ["Ga", 0.2377, 0.9777, 0.2333], ["Ga", 0.7329, 0.8299, 0.1413], ["O", 0.6362, 0.0121, 0.7051], ["O", 0.3966, 0.0876, 0.6926], ["Ga", 0.9882, 0.9799, 0.1009], ["O", 0.0931, 0.2695, 0.4947], ["Hf", 0.0364, 0.5614, 0.8309], ["O", 0.5122, 0.0282, 0.4633], ["O", 0.7005, 0.6239, 0.4697], ["O", 0.8639, 0.115, 0.7127], ["Ga", 0.0786, 0.7487, 0.2585], ["O", 0.8666, 0.2845, 0.3547], ["Ga", 0.3532, 0.078, 0.4441], ["O", 0.753, 0.2182, 0.1212], ["Ga", 0.1991, 0.3085, 0.9722], ["O", 0.2833, 0.1944, 0.8775], ["Ga", 0.4978, 0.3877, 0.918], ["Ga", 0.8776, 0.1189, 0.3307], ["O", 0.1379, 0.3683, 0.2712], ["O", 0.4944, 0.7985, 0.1853], ["O", 0.4155, 0.6353, 0.6579], ["O", 0.103, 0.7213, 0.0935], ["Ga", 0.912, 0.2189, 0.0367], ["Ga", 0.993, 0.2404, 0.7904], ["O", 0.3283, 0.4112, 0.9566], ["O", 0.4624, 0.0499, 0.9486], ["O", 0.058, 0.2295, 0.9433], ["O", 0.9577, 0.7391, 0.3789], ["O", 0.2754, 0.8137, 0.6015], ["Ga", 0.5118, 0.6706, 0.792], ["Hf", 0.2401, 0.5244, 0.3028], ["O", 0.2798, 0.3367, 0.6474], ["O", 0.51, 0.4394, 0.5444], ["O", 0.5145, 0.291, 0.0583], ["Hf", 0.7589, 0.0645, 0.5711], ["O", 0.4255, 0.5884, 0.3581], ["O", 0.3147, 0.5815, 0.1438], ["Ga", 0.1283, 0.4105, 0.5905], ["Ga", 0.509, 0.3786, 0.2006], ["Ga", 0.3259, 0.7946, 0.4405], ["O", 0.7147, 0.8293, 0.3073], ["O", 0.9411, 0.3502, 0.1324], ["O", 0.5305, 0.0935, 0.2425], ["O", 0.5563, 0.5292, 0.1495], ["O", 0.6565, 0.2131, 0.5477], ["O", 0.7154, 0.4336, 0.6739], ["Ga", 0.2653, 0.0629, 0.9745], ["Ga", 0.8017, 0.0411, 0.852], ["Ga", 0.8012, 0.7677, 0.4472], ["Hf", 0.5565, 0.9269, 0.3234], ["O", 0.8922, 0.0627, 0.9832], ["O", 0.7953, 0.8719, 0.8349], ["O", 0.884, 0.6978, 0.5844], ["Hf", 0.4705, 0.8767, 0.0099], ["O", 0.4765, 0.5577, 0.8979], ["O", 0.6696, 0.1239, 0.9022], ["O", 0.2091, 0.7034, 0.3707], ["O", 0.0021, 0.4762, 0.4862], ["O", 0.2416, 0.1168, 0.3227], ["O", 0.7432, 0.8836, 0.5573], ["O", 0.7994, 0.5082, 0.1823], ["Ga", 0.0766, 0.1162, 0.5472], ["Ga", 0.8714, 0.762, 0.9387], ["Ga", 0.6744, 0.8505, 0.7212], ["Ga", 0.0119, 0.638, 0.5023], ["O", 0.8891, 0.8444, 0.0886], ["O", 0.668, 0.4485, 0.9412], ["O", 0.2378, 0.1961, 0.0917], ["O", 0.0532, 0.3955, 0.7398], ["O", 0.0687, 0.5723, 0.2607], ["O", 0.8677, 0.554, 0.7694], ["O", 0.3231, 0.9561, 0.0939], ["Ga", 0.2579, 0.6685, 0.6809], ["Ga", 0.3669, 0.367, 0.5072], ["O", 0.6254, 0.3239, 0.3003], ["O", 0.2499, 0.4739, 0.4781], ["Ga", 0.7812, 0.4214, 0.8268], ["Hf", 0.5284, 0.6199, 0.5039], ["Ga", 0.0121, 0.3528, 0.3789], ["Ga", 0.5836, 0.1823, 0.3914], ["Hf", 0.6036, 0.1347, 0.0728], ["Hf", 0.1708, 0.8038, 0.9512], ["O", 0.5255, 0.2846, 0.782], ["O", 0.1053, 0.1484, 0.7071]]}, "run_times": ["r²SCAN and HSE06 on the channel in our DFT code, 2 runs (3 to 12 atoms): 24 to 45 s each on 16 vCPUs (AMD EPYC, Intel Xeon).", "melt, quench and vibrations of the glass with PET-MAD, 6 runs (117 atoms): 2,492 to 3,789 s each on 4 vCPUs (AMD EPYC).", "r²SCAN relaxation of the glass in our DFT code, 6 runs (117 atoms): 137 to 521 s each on 16 vCPUs (AMD EPYC, Intel Xeon).", "levels of the glass in our DFT code, once with HSE06 and twice with dielectric-dependent PBE0, 6 runs (117 atoms): 489 to 868 s each on 16 vCPUs (AMD EPYC).", "melt and quench of the film with PET-MAD, 16 runs (155 atoms): 986 to 3,348 s each on 4 vCPUs (AMD EPYC, Intel Xeon).", "relaxation of the sheet on the film with PET-MAD and D3, 16 runs (191 atoms): 462 to 905 s each on 4 vCPUs (AMD EPYC, Intel Xeon).", "r²SCAN+rVV10 relaxation of the stack in our DFT code, 16 runs (191 atoms): 114 to 314 s each on 16 vCPUs (AMD EPYC, Intel Xeon)."]}